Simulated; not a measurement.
{"formula": "OsS2", "space_group": "Pa-3", "property": "a structure, formation energy and energy above competing phases from up to four learned potentials", "method": {"name": "a look by learned potentials, starting from the crystal as relaxed in r²SCAN", "program": "UPET 0.3.1; MACE 0.3.16; ASE 3.30", "run_in": "the learned potential PET-MAD", "as_run": ["Learned potentials relaxed the crystal again, with its symmetry kept, so the structure and all values here come from their relaxations and not from DFT's. They give no moments and no gap. This is PET-MAD's structure."], "in_general": "Up to four learned potentials, and not DFT, relax the crystal, its elements and its likeliest competing phases: PET-MAD 1.6 and PET-OMATPES, which learned r²SCAN, and PET-OMat and MACE-MPA-0, which learned PBE. The first that suits it gives the values. None has dispersion or tells magnetic orders apart. For nine in ten dense, nonmagnetic crystals, volume was within 1% of r²SCAN's, and energy above competing phases within 25 meV per atom. ASE relaxes each structure, and our own scripts compare their energies. A gas is taken as a solid, with a fixed correction to r²SCAN's gas in the potentials that learned that functional."}, "notes": ["potential | learned from | space group | volume (Å³ per atom) | formation energy (eV per atom) | height above the lowest mixture (meV per atom) | height above the formula's lowest other listed structure (meV per atom)", "Fixed settings of the potentials' relaxations of a crystal and its competing phases, unless a run says otherwise: BFGS moves the atoms and the cell together, in steps of up to 0.15 Å, until the forces are under 0.003 eV/Å or ten energies in a row lie within 0.04 meV per atom. It stops after 300 steps, or fewer in a cell of over 20 atoms, and has then settled only if its energy moved by under 2 meV per atom in the last fifth of those steps."], "structure": {"cell": {"a": 5.638}, "sites": [["Os", "4a", 0, 0, 0], ["S", "8c", 0.385, 0.385, 0.385]], "relaxed_in": "r²SCAN", "starting_structure": "a measured one from the Crystallography Open Database"}, "values": {"volume_in_a_learned_potential_at_its_own_relaxed_structure_in_Å³_per_atom": 14.96, "formation_energy_in_a_learned_potential_at_its_own_relaxed_structures_in_eV_per_atom": -0.494, "energy_above_competing_phases_in_a_learned_potential_at_its_own_relaxed_structures_in_meV_per_atom": -494}, "notes_on_the_results": {"notes": ["Learned potentials relaxed the crystal again, with its symmetry kept, so the structure and all values here come from their relaxations and not from DFT's. They give no moments and no gap. This is PET-MAD's structure.", "Relaxed OsS₂: space group Pa-3, 12 atoms in the primitive cell, 14.96 Å³ per atom, 9.41 g/cm³", "{\"group\": \"Pa-3\", \"cell\": {\"a\": 5.641}, \"sites\": [[\"Os\", \"4a\", 0, 0, 0], [\"S\", \"8c\", 0.3852, 0.3852, 0.3852]]}", "Neighbours: Os has 6 S at 2.36 Å [OsS₆ octahedron, angles 86 to 94°]. S has 1 S at 2.24 Å and 3 Os at 2.36 Å. The shortest Os–Os distance is 3.99 Å.", "PET-MAD | r²SCAN | Pa-3 | 14.96 | −0.494 | −494 | −25", "PET-OMATPES | r²SCAN | Pa-3 | 14.95 | −0.486 | −486 | −37", "PET-OMat | PBE | Pa-3 | 15.15 | −0.355 | −355 | −26", "MACE-MPA-0 | PBE | Pa-3 | 15.09 | −0.364 | −364 | −42", "Each potential's energies are on its own scale. It relaxed the elements too, and the listed phase that was likeliest to compete: one other structure of this formula. In PET-MAD the energy above these competing phases is −494 meV per atom, which is the height above the mixture.", "In each potential, the lowest mixture is 67% elemental S (space group Fddd) and 33% elemental Os (space group P6_3/mmc), by atoms. In each potential, the formula's lowest other listed structure is OsS₂ (structure by analogy, space group Pnnm).", "Relaxing the crystal took 4 steps in PET-MAD, 3 steps in PET-OMATPES (from PET-MAD's result), 4 steps in PET-OMat and 5 steps in MACE-MPA-0."]}, "run_times": {"this_calculation": ["The learned potentials MACE-MPA-0, PET-MAD, PET-OMat and PET-OMATPES, relaxation in each, 6 runs: from 16 s (12 atoms) to 1.9 min (32 atoms) on 4 vCPUs (AMD EPYC), summing to 3.7 min."]}}